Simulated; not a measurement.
{"formula": "Tl3PS4", "space_group": "Pnma", "property": "relaxed structure and ground state", "method": {"name": "r²SCAN0", "program": "dft", "in_general": "The crystal is relaxed with density functional theory in a plane-wave PAW code, using r²SCAN0, a hybrid of r²SCAN with a quarter of exact exchange, with spin. DFT starts from a learned potential's guess (PET-MAD or PET-OMat) where that lies near the starting structure, and from the starting structure too where the guess goes far. A few collinear magnetic orders are tried wherever a moment survives, and the relaxation keeps the starting symmetry unless such an order lowers it. All this is at 0 K, for perfectly ordered crystals, without zero-point energy, spin–orbit coupling, a Hubbard U or long-range dispersion forces. Here r²SCAN relaxes each crystal first and searches its magnetic orders. r²SCAN0 then relaxes it again on a coarser k-mesh, and its energy is corrected to the usual mesh by the change that r²SCAN shows between the two. In HSE06, where we tested it, that leaves an error of about 2 meV per atom in an insulator, and up to 20 in a metal. Where both functionals give a crystal no moments and a gap of over 0.15 eV, and r²SCAN shows that the coarser mesh displaces its structure, that is corrected in the same way.", "caveats": ["Here k is in the reciprocal axes of the conventional cell. r²SCAN0 is meant for wide gaps. In our tests, those that it put under 5 eV were 0.8 eV too wide on average.", "Spin–orbit coupling, which is left out, may narrow this gap. In our tests on 202 insulators with thallium, pooled over methods from PBE and r²SCAN to hybrids and G₀W₀, it took 0.15 eV off the gap in the median, and up to 1.0."]}, "structure": {"cell": {"a": 8.891, "b": 11.015, "c": 9.115}, "sites": [["Tl", "4c", 0.1085, 0.25, 0.1128], ["Tl", "8d", 0.0602, 0.5526, 0.3023], ["P", "4c", 0.223, 0.25, 0.5282], ["S", "4c", 0.0123, 0.25, 0.4418], ["S", "4c", 0.2011, 0.25, 0.753], ["S", "8d", 0.1622, 0.5985, 0.9671]], "relaxed_in": "r²SCAN0", "starting_structure": "a measured one from the Crystallography Open Database", "before_relaxation": {"space_group": "Pnma", "cell": {"a": 8.733, "b": 10.849, "c": 8.959}, "sites": [["Tl", "4c", 0.1219, 0.25, 0.1115], ["Tl", "8d", 0.0551, 0.5488, 0.3029], ["P", "4c", 0.224, 0.25, 0.527], ["S", "4c", 0.011, 0.25, 0.438], ["S", "4c", 0.202, 0.25, 0.755], ["S", "8d", 0.16, 0.5964, 0.965]]}}, "values": {"volume_Å3_per_atom": 27.89, "density_g_per_cm3": 5.75, "formation_energy_eV_per_atom": -0.559, "band_gap_eV": 3.78, "least_direct_gap_eV": 3.83, "magnetic_order": "none"}, "measured": ["Measured at an unlisted temperature: a = 8.733 Å, b = 10.849 Å and c = 8.959 Å (Bulletin de la Societe Chimique de France, page 429, 1981; COD 1530880). The relaxed volume is 5.2% larger. In the measured cell, the relaxed fractional coordinates put every atom within 0.12 Å of its measured place."], "notes_on_the_results": {"notes": ["Relaxed Tl₃PS₄: space group Pnma, 32 atoms in the primitive cell, 27.89 Å³ per atom, 5.75 g/cm³", "Neighbours: Tl1 has 5 S at 3.02 to 3.62 Å and 2 Tl at 3.78 Å [4 more S at 4.09 to 4.17 Å]. Tl2 has 7 S at 3.07 to 3.59 Å and 1 Tl at 3.78 Å [1 more S at 4.15 Å]. P has 4 S (3 at 2.03 and 1 at 2.06 Å). S1 has 1 P at 2.03 Å and 6 Tl at 3.12 to 3.62 Å. S2 has 1 P at 2.06 Å and 5 Tl (2 at 3.07, 2 at 3.22 and 1 at 3.38 Å). S3 has 1 P at 2.03 Å and 4 Tl at 3.02 to 3.57 Å. The shortest Tl–P distance is 3.66 Å.", "Formation energy: −0.559 eV per atom, from hcp Tl (space group P6_3/mmc), black P (space group Cmce; measured enthalpies usually start from red P or else from white P, which lies higher) and orthorhombic S₈ (space group Fddd).", "Magnetism: no moments.", "r²SCAN had relaxed the crystal to 27.74 Å³ per atom.", "Band gap (r²SCAN0): 3.78 eV, indirect, from Γ to a point near k = (0.33, 0, 0). At their nearest, the two edges' k-points lie 0.24 Å⁻¹ apart. The least direct gap is 3.83 eV, at Γ. Spin–orbit coupling, which is left out, may narrow this gap. In our tests on 202 insulators with thallium, pooled over methods from PBE and r²SCAN to hybrids and G₀W₀, it took 0.15 eV off the gap in the median, and up to 1.0. On this structure r²SCAN's gap is 2.51 eV, from Γ to a point near k = (0, 0.22, 0), and its least direct gap is 2.53 eV. Here k is in the reciprocal axes of the conventional cell. r²SCAN0 is meant for wide gaps. In our tests, those that it put under 5 eV were 0.8 eV too wide on average."]}, "run_times": {"this_calculation": ["The learned potential PET-MAD, first guess at the structure, which DFT may not use (32 atoms): 10 s on 4 vCPUs (Intel Xeon).", "r²SCAN single point, 2 runs (32 atoms): 11 s (54 k-points) and 19 s (3×3×3 k-mesh, spin-polarised) on 16 vCPUs (AMD EPYC).", "r²SCAN single point (32 atoms, 8 k-points): 13 s on 4 vCPUs (AMD EPYC).", "r²SCAN relaxation, 2 runs (32 atoms): 25 s (54 k-points, 2 steps) and 26 s (3×3×3 k-mesh, 7 steps) on 16 vCPUs (AMD EPYC).", "r²SCAN0 relaxation (32 atoms, 8 k-points, 6 steps): 1.8 min on 32 vCPUs (Intel Xeon).", "r²SCAN single point with band energies, 3 runs (32 atoms, 18 k-points): from 8 s (bands at 7 k-points) to 32 s (bands at 48 k-points) on 16 vCPUs, summing to 50 s.", "r²SCAN0 single point with band energies (32 atoms, 12 k-points, bands at 3 k-points): 42 s on 32 vCPUs (AMD EPYC).", "Together these used 1.9 vCPU-hours."]}}